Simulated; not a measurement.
{"formula": "Bi4V2O11", "space_group": "Cm", "property": "Seebeck coefficient against doping and temperature", "of": {"carriers": "holes"}, "method": {"name": "Boltzmann equation at a constant relaxation time, on HSE06's bands with spin–orbit coupling, as our own script fitted them to its levels and r²SCAN's", "program": "The DFT code and BoltzTraP2 26.3.1"}, "notes": ["BoltzTraP2 interpolated the bands from 185 k-points that symmetry leaves distinct, and misses further points near the edges by about 2 meV.", "Each mass is that of one parabolic band with as many holes and the same conductivity or Seebeck coefficient.", "The values without an axis are for grains of all orientations side by side. In so low a symmetry the axes are the conductivity's principal ones, which are found anew at each doping and temperature.", "While one sign of carrier conducts, the coefficient depends on how the relaxation time changes with energy, and not on its length. The second set of values has scattering in proportion to the density of states, which in doped crystals missed measurements by more, nearly always falling short, and sometimes had the wrong sign.", "The highest power factor is sought among the dopings of 10¹⁷ to 10²¹ per cm³ that give the coefficient the carriers' own sign, and leave the Fermi level within 0.5 eV of the gap.", "Doping only moves the Fermi level in the static crystal's bands, which is crude at 10²¹ per cm³. Phonon drag and polarons are left out, and whether the crystal can be so doped or so heated isn't calculated.", "The remaining notes are on the crystal's structure and ground state.", "With spin–orbit coupling a gap in r²SCAN is usually too narrow, so it needn't be nearer the real one than the gap without."], "caution": "Some of these results are doubtful; see the notes after them.", "structure": {"cell": {"a": 5.68, "b": 15.153, "c": 5.63, "beta": 92.21}, "sites": [["Bi", "4b", 0, 0.1612, 0], ["Bi", "4b", 0.0706, 0.3238, 0.4774], ["V", "2a", 0.0725, 0, 0.5125], ["V", "2a", 0.502, 0, 0.9422], ["O", "2a", 0.2795, 0, 0.119], ["O", "2a", 0.3731, 0, 0.6435], ["O", "2a", 0.9185, 0, 0.7546], ["O", "4b", 0.132, 0.3988, -0.0022], ["O", "4b", 0.3007, 0.2471, 0.2246], ["O", "4b", 0.3202, 0.2501, 0.7071], ["O", "4b", 0.4914, 0.4023, 0.3817]], "relaxed_in": "r²SCAN", "starting_structure": "a calculated one from the Alexandria database"}, "values": {"net_doping_per_cm3": [1e+18, 1e+19, 1e+20, 1e+21], "seebeck_coefficient_microvolt_per_K": {"300 K": [648, 450, 256, 100], "600 K": [737, 539, 342, 154], "900 K": [778, 580, 382, 186]}, "seebeck_coefficient_with_scattering_by_density_of_states_microvolt_per_K": {"300 K": [585, 387, 194, 30], "600 K": [678, 479, 283, 103], "900 K": [736, 537, 340, 154]}, "seebeck_coefficient_by_axis_microvolt_per_K": {"best conducting": {"300 K": [642, 444, 250, 92], "600 K": [729, 531, 334, 146], "900 K": [766, 568, 370, 173]}, "second": {"300 K": [657, 459, 266, 107], "600 K": [742, 544, 346, 156], "900 K": [785, 587, 389, 195]}, "third": {"300 K": [666, 468, 278, 130], "600 K": [768, 570, 373, 184], "900 K": [814, 616, 418, 224]}}, "conductivity_over_relaxation_time_1e18_per_ohm_m_s": {"300 K": [0.01, 0.1, 1.0, 8.1], "600 K": [0.0072, 0.072, 0.7, 5.9], "900 K": [0.0053, 0.053, 0.52, 4.6]}, "conductivity_over_relaxation_time_by_axis_1e18_per_ohm_m_s": {"best conducting": {"300 K": [0.022, 0.22, 2.1, 16], "600 K": [0.014, 0.14, 1.4, 11], "900 K": [0.0099, 0.099, 0.97, 8.4]}, "second": {"300 K": [0.0065, 0.065, 0.64, 5.5], "600 K": [0.0047, 0.047, 0.47, 4.0], "900 K": [0.0036, 0.036, 0.35, 3.2]}, "third": {"300 K": [0.0033, 0.033, 0.32, 3.1], "600 K": [0.0028, 0.028, 0.28, 2.6], "900 K": [0.0024, 0.024, 0.24, 2.2]}}, "fermi_level_below_the_valence_band_top_eV": {"300 K": [-0.13, -0.07, -0.01, 0.08], "600 K": [-0.33, -0.21, -0.09, 0.05], "900 K": [-0.55, -0.37, -0.19, 0.0]}, "conductivity_mass_in_electron_masses": {"300 K": [2.7, 2.7, 2.7, 3.5], "600 K": [3.9, 3.9, 4.0, 4.8], "900 K": [5.3, 5.3, 5.4, 6.1]}, "seebeck_mass_in_electron_masses": {"300 K": [3.3, 3.3, 3.3, 3.6], "600 K": [3.3, 3.3, 3.3, 3.2], "900 K": [3.0, 3.0, 3.0, 2.8]}, "highest_power_factor_over_relaxation_time_1e10_W_per_m_K2_s": {"300 K": 8.8, "600 K": 14, "900 K": 16}, "doping_at_that_power_factor_per_cm3": {"300 K": 4e+20, "600 K": 7e+20, "900 K": 1e+21}, "seebeck_coefficient_at_that_power_factor_microvolt_per_K": {"300 K": 145, "600 K": 181, "900 K": 190}, "gap_of_these_bands_eV": 3.41}, "ground_state": {"method": "r²SCAN", "program": "dft", "energy_above_hull_meV_per_atom": 17, "magnetic_order": "none"}, "notes_on_the_results": {"notes": ["The bands are r²SCAN's, corrected by a fit to HSE06's own levels at 51 k-points. Near the edges the fit misses a point that is left out of it by about 11 meV, on average.", "The bands have a gap of 3.41 eV, against a gap of 2.66 eV in r²SCAN with spin–orbit coupling.", "Within 0.3 eV of their top, the valence bands have maxima at Γ (one valley), at the zone-boundary point k = (0.5, 0.5, −0.5) (one valley, with one spin, 0.13 eV lower) and at a point near k = (0.36, 1, −0.31) (2 valleys, 0.24 eV lower). Here k is in the reciprocal axes of the conventional cell. Valleys with a barrier of under 15 meV between them count as one. Where the coupling parts the spins, a valley that is named for a point may lie beside it.", "The remaining notes are on the crystal's structure and ground state.", "The crystal's relaxation moved far from the starting structure.", "Such an estimate is often off by about 10 meV per atom. The estimate rests on a structure that a learned potential relaxed, and DFT didn't.", "Another structure of this formula, one from the Materials Project in space group P2_1/c, lies 11 meV per atom below the crystal.", "Without spin–orbit coupling, a wide gap in r²SCAN of an oxide of Bi is typically within about 10% of the measured edge of absorption."], "on_the_method": {"known_error": "In our only tests with gaps over 1 eV in r²SCAN, on three oxides and TiCoSb, whose gaps reach 2.2 eV, it fell short of all 14 measured coefficients, typically by a third."}}, "run_times": {"this_property": ["r²SCAN+SOC single point with band energies, 5 runs (17 atoms, 36 k-points): from 25 s (bands at 9 k-points) to 51 s (bands at 64 k-points) on 16 vCPUs (AMD EPYC), summing to 3.5 min.", "Gaussian-process model of a hybrid's correction to the bands, 4 runs: 1 to 4 s each on 4 vCPUs (AMD EPYC), summing to 10 s.", "HSE06+SOC single point with band energies, 4 runs (17 atoms, 20 k-points, light settings): from 4.8 min (bands at 9 k-points) to 5.6 min (bands at 12 k-points) on 16 vCPUs (AMD EPYC), summing to 21 min.", "BoltzTraP2, band interpolation and Boltzmann transport (17 atoms, 24 bands, 185 irreducible k-points): 8 s on 4 vCPUs (AMD EPYC).", "BoltzTraP2, band interpolation and search for valleys (17 atoms, 24 bands, 185 irreducible k-points): 2 s on 4 vCPUs (AMD EPYC).", "Together these used 6.6 vCPU-hours."]}}